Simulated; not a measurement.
{"formula": "YbPuGe2O7", "space_group": "C2", "property": "magnetic ground state among collinear orders", "method": {"name": "r²SCAN", "program": "dft", "known_error": "On compounds of Ce, Yb and the actinides in our tests, it told rightly whether a magnet has a net moment or is an antiferromagnet in 29 of 41, and gave moments to 30 of 43 that have no magnetic order."}, "notes": ["The moments are spins alone, and a site's is that within a sphere whose radius is about 0.4 of its atom's shortest bond.", "The values with spin–orbit coupling rest on a further run, with no atom moved and the spins started along c. All the others leave it out. A small change in an actinide's spin doesn't show that the coupling matters little.", "r²SCAN binds trivalent Yb too weakly, by about 0.6 eV for each Yb atom beyond its usual error, and divalent YbCl₂ by 0.4, in our tests against measurement. It also puts Yb's filled 4f levels too high, which narrows the gap of a compound of divalent Yb or closes it.", "A partly filled 5f shell has several states in r²SCAN, and a calculation can end in one that is up to 0.1 eV per atom above the lowest, with another gap and another ranking of the magnetic orders.", "The moments on plutonium are the spins alone, without the orbital moment, which opposes the spin and is usually as large or larger. The real moments on plutonium, and their order, may be quite different, or they may vanish. With five 5f electrons plutonium's real moment is about 1 μB at most, and with six it is zero, so a larger spin here doesn't mean a larger real moment.", "r²SCAN can give a metal moments that are too large, or that the real one lacks, and can choose the wrong order."], "caution": "Some of these results are doubtful; see the notes after them.", "values": {"magnetic_order": "antiferromagnetic", "kind_of_order_is_decided_in_this_method": false, "net_moment_μB_per_formula_unit": 0.0, "site_moments_μB": {"Yb": [0.67, -0.67], "Pu": [4.13, -4.13]}, "with_spin_orbit": {"sizes_of_spin_moments_μB": {"Yb": 0.57, "Pu": 3.95}}, "without_it_on_the_same_k_points": {"sizes_of_spin_moments_μB": {"Yb": 0.68, "Pu": 4.13}}, "list_of_orders": [{"order": "Pu opposed to Yb (spins opposed in none of the Pu–Pu pairs at 4.94 Å, none at 5.79 Å and all of the Pu–Yb pairs at 3.59 Å)", "energy_meV_per_magnetic_atom": 0}, {"order": "the ground state's order (spins opposed in all of the Pu–Pu pairs at 4.94 Å, none at 5.79 Å and all of the Pu–Yb pairs at 3.59 Å)", "energy_meV_per_magnetic_atom": 0.5}, {"order": "spins opposed in all of the Pu–Pu pairs at 4.94 Å, all at 5.79 Å and none of the Pu–Yb pairs at 3.59 Å", "energy_meV_per_magnetic_atom": 1.9}]}, "structure": {"cell": {"a": 7.111, "b": 9.125, "c": 4.956, "beta": 101.22}, "sites": [["Yb", "2a", 0, 0, 0], ["Pu", "2a", 0, 0.6072, 0], ["Ge", "4c", 0.2245, 0.3109, 0.4146], ["O", "2b", 0, 0.3505, 0.5], ["O", "4c", 0.1119, 0.8017, 0.2734], ["O", "4c", 0.2554, 0.4668, 0.2219], ["O", "4c", 0.2731, 0.6521, 0.7818]], "relaxed_in": "r²SCAN", "starting_structure": "a calculated one from the Alexandria database"}, "ground_state": {"method": "r²SCAN", "program": "dft", "energy_above_hull_meV_per_atom": 42}, "notes_on_the_results": {"notes": ["By their coarse meshes of k-points, the list's energies can be several meV off.", "The crystal's relaxation moved far from the starting structure.", "The magnetic order is undecided, since the lowest states are too close to rank with confidence. One of them has a net moment of 4.0 μB per formula unit, and the values are for another. Pu spins are opposed in all of the Pu–Pu pairs at 4.96 Å and in none at 5.78 Å. Yb spins are opposed in all of the Yb–Yb pairs at 4.96 Å and in none at 5.78 Å.", "This is the lowest state found from 12 collinear starts. The list's distances and energies, per Yb or Pu atom, are from rougher runs with fewer k-points, on the structure relaxed from parallel spins. With the two compared states relaxed and with the full k-points, this state lies 0.7 meV per Yb or Pu atom below the state that parallel spins led to. The order that is lowest in the list ends 0.7 meV per Yb or Pu atom above this one. Some spins of a parallel start turned over by themselves, so there is no relaxed parallel state to compare with. The list leaves out further states, from +2.1 up.", "The ground state's Fermi level lies less than 0.1 eV above a gap of about 0.7 eV, with 2 electrons between them for every 22 atoms, and less than 0.1 eV below a gap of about 0.7 eV, with 2 holes between them for every 22 atoms. r²SCAN puts the filled 5f levels of plutonium too high and the empty ones too low, which can close a gap. Such salts are usually insulators, so the real crystal may well have a gap."]}}